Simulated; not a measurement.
{"formula": "C15H30O4", "space_group": "P1", "property": "relaxed structure and formation energy", "method": {"name": "r²SCAN+rVV10", "program": "dft", "known_error": "On molecular and organic crystals with hydrogen in our tests, none with a Hubbard U, it put 14 formation energies 0.1 eV per atom below their measured enthalpies, and made volumes 5% too small, on average. Its competing phases and elements may have used any of our builds. Put on one zero, their energies agreed within 0.13 meV per atom in nine of ten, but about one magnetic run in fifty ended in another state."}, "notes": ["The hull is built from a list of measured and predicted phases of these elements, in the same method. Most of those were relaxed by a learned potential and then loosely by DFT, which in a few left the potential's cell as it was.", "The formation energy leaves out zero-point energy, which matters with so much hydrogen.", "The cohesive energy is relative to free atoms, and not to free molecules.", "An organic compound can lie far above the hull and still keep, since its bonds change only over high barriers.", "The groups are judged by their atoms' distances, and leave out bonds to metals.", "A label such as C1 counts that element's sites, in the structure's order.", "The formation energy is relative to graphite, H₂ molecules and O₂ molecules.", "Our list of phases has no other structure of this formula, so none was compared.", "In a crystal of molecules, the gap in r²SCAN+rVV10 was typically 35 to 45% narrower than by G₀W₀ in our tests."], "structure": {"cell": {"a": 6.833, "b": 7.325, "c": 7.676, "alpha": 91.21, "beta": 109.72, "gamma": 99.46}, "sites": [["C", "1a", 0, 0, 0], ["C", "1a", 0.002, 0.3511, 0.1892], ["C", "1a", 0.0481, 0.1133, 0.4305], ["C", "1a", 0.1143, 0.1878, 0.9681], ["C", "1a", 0.1605, 0.884, 0.1069], ["C", "1a", 0.1905, 0.3291, 0.1352], ["C", "1a", 0.4189, 0.491, 0.7491], ["C", "1a", 0.4754, 0.8442, 0.7339], ["C", "1a", 0.5356, 0.6604, 0.6921], ["C", "1a", 0.6565, 0.9902, 0.7214], ["C", "1a", 0.6909, 0.1816, 0.2569], ["C", "1a", 0.7743, 0.6935, 0.8018], ["C", "1a", 0.8571, 0.9039, 0.8071], ["C", "1a", 0.8938, 0.5719, 0.7286], ["C", "1a", 0.9054, 0.1668, 0.2457], ["H", "1a", -0.0082, -0.0313, 0.4474], ["H", "1a", 0.0069, 0.2456, 0.8517], ["H", "1a", 0.0529, 0.577, 0.8277], ["H", "1a", 0.0423, 0.2001, 0.545], ["H", "1a", 0.0839, 0.7547, 0.1419], ["H", "1a", 0.2131, 0.128, 0.4409], ["H", "1a", 0.245, 0.1618, 0.9248], ["H", "1a", 0.2544, 0.8506, 0.0243], ["H", "1a", 0.2599, 0.4632, 0.1013], ["H", "1a", 0.2692, 0.9594, 0.2364], ["H", "1a", 0.2499, 0.4708, 0.6717], ["H", "1a", 0.3137, 0.2876, 0.2525], ["H", "1a", 0.3191, 0.8585, 0.639], ["H", "1a", 0.3496, 0.5988, 0.4323], ["H", "1a", 0.446, 0.5073, 0.8977], ["H", "1a", 0.4753, 0.3662, 0.7204], ["H", "1a", 0.4737, 0.8503, 0.8759], ["H", "1a", 0.5875, 0.2158, 0.1235], ["H", "1a", 0.6329, 1.0127, 0.5761], ["H", "1a", 0.6174, 0.0495, 0.2905], ["H", "1a", 0.6486, 0.6771, 0.3352], ["H", "1a", 0.6672, 0.1233, 0.7936], ["H", "1a", 0.7062, 0.2892, 0.3636], ["H", "1a", 0.7493, 0.7925, 0.2039], ["H", "1a", 0.7854, 0.6589, 0.9424], ["H", "1a", 0.8126, 0.4271, 0.7013], ["H", "1a", 0.9087, 0.6179, 0.5987], ["H", "1a", 0.8795, 0.3891, 0.0674], ["H", "1a", 0.9561, 0.9237, 0.7204], ["H", "1a", 0.9421, 0.5601, 0.3157], ["O", "1a", 0.0611, 0.4937, 0.336], ["O", "1a", 0.5021, 0.6363, 0.496], ["O", "1a", 0.7227, 0.6699, 0.2468], ["O", "1a", 0.8562, 0.0206, 0.0989]], "relaxed_in": "r²SCAN+rVV10", "before_relaxation": {"source": "a measured one from the Crystallography Open Database", "space_group": "P1", "cell": {"a": 7.03, "b": 7.612, "c": 7.784, "alpha": 94.19, "beta": 109.73, "gamma": 97.56}, "sites": [["C", "1a", 0, 0, 0], ["C", "1a", 0.0043, 0.3478, 0.1899], ["C", "1a", 0.0574, 0.132, 0.4296], ["C", "1a", 0.1062, 0.1761, 0.9652], ["C", "1a", 0.1591, 0.8911, 0.1028], ["C", "1a", 0.1827, 0.3194, 0.1308], ["C", "1a", 0.4269, 0.5187, 0.7672], ["C", "1a", 0.4864, 0.8529, 0.7414], ["C", "1a", 0.5415, 0.6699, 0.7067], ["C", "1a", 0.6626, 0.9821, 0.7251], ["C", "1a", 0.7079, 0.1953, 0.2623], ["C", "1a", 0.7725, 0.6993, 0.8142], ["C", "1a", 0.8551, 0.8976, 0.8117], ["C", "1a", 0.8828, 0.5661, 0.7459], ["C", "1a", 0.9155, 0.1763, 0.2486], ["H", "1a", 0.0072, 0.0148, 0.4503], ["H", "1a", 0.0107, 0.2208, 0.8627], ["H", "1a", 0.0188, 0.5738, 0.8335], ["H", "1a", 0.0623, 0.2181, 0.5281], ["H", "1a", 0.0926, 0.79, 0.1397], ["H", "1a", 0.1925, 0.1349, 0.425], ["H", "1a", 0.2214, 0.1528, 0.9303], ["H", "1a", 0.228, 0.8503, 0.0238], ["H", "1a", 0.2396, 0.43, 0.0986], ["H", "1a", 0.2572, 0.9641, 0.2098], ["H", "1a", 0.2832, 0.5045, 0.6965], ["H", "1a", 0.2892, 0.2821, 0.2306], ["H", "1a", 0.3567, 0.8658, 0.6503], ["H", "1a", 0.386, 0.5958, 0.4565], ["H", "1a", 0.4479, 0.5455, 0.8953], ["H", "1a", 0.4767, 0.4101, 0.748], ["H", "1a", 0.4779, 0.8721, 0.863], ["H", "1a", 0.6165, 0.2161, 0.1452], ["H", "1a", 0.6413, 0.9949, 0.5972], ["H", "1a", 0.652, 0.0877, 0.2975], ["H", "1a", 0.6701, 0.6878, 0.3465], ["H", "1a", 0.6753, 0.0987, 0.7909], ["H", "1a", 0.7244, 0.2942, 0.353], ["H", "1a", 0.7609, 0.7836, 0.2424], ["H", "1a", 0.7909, 0.6831, 0.9422], ["H", "1a", 0.8088, 0.4474, 0.7317], ["H", "1a", 0.8902, 0.5931, 0.6296], ["H", "1a", 0.8968, 0.3809, 0.0855], ["H", "1a", 0.9316, 0.9008, 0.7273], ["H", "1a", 0.9744, 0.5455, 0.3304], ["O", "1a", 0.0698, 0.4918, 0.3368], ["O", "1a", 0.5085, 0.63, 0.5136], ["O", "1a", 0.7413, 0.6819, 0.2778], ["O", "1a", 0.8644, 0.0291, 0.1017]]}}, "values": {"formation_energy_eV_per_atom": -0.319, "energy_above_hull_meV_per_atom": 86, "cohesive_energy_eV_per_atom": 4.34, "band_gap_eV": 5.69, "gap_is_direct": false, "least_direct_gap_eV": 5.81, "density_g_per_cm3": 1.28, "volume_Å3_per_atom": 7.25, "magnetic_order": "none", "covalent_groups_of_non_metals_per_formula_unit": {"C15H28O3": 1, "H2O": 1}, "dimensions_of_bonding": 0, "is_polar": true, "nearest_neighbours_Å": {"H–O": 0.97, "C–H": 1.09, "C–O": 1.42}, "neighbours": {"C1, C9 and C15": "1 O at 1.45 Å and 3 C at 1.52 to 1.55 Å", "C2": "1 H at 1.10 Å, 1 O at 1.42 Å and 2 C at 1.51 and 1.54 Å", "C3, C5, C7, C11 and C14": "3 H at 1.09 Å and 1 C at 1.52 to 1.53 Å", "C4, C6, C8 and C10": "2 H at 1.09 Å (106 to 109° apart) and 2 C at 1.51 to 1.55 Å (C–C–C 104 to 114°)", "C12 and C13": "1 H at 1.09 Å and 3 C at 1.52 to 1.55 Å", "H1, H2, H3, H4, H5, H6, H7, H8, H9, H10, H11, H12, H13, H15, H16, H17, H18, H19, H20, H22, H23, H25, H26, H27, H28 and H29": "1 C at 1.09 to 1.10 Å", "H14 and H21": "1 O at 0.98 Å, facing 1 O at 1.83 to 1.88 Å (O–H···O 168 to 170°)", "H24": "1 O at 0.97 Å, facing 1 O at 2.01 Å (O–H···O 166°)", "H30": "1 O at 0.98 Å, facing 1 O at 1.75 Å (O–H···O 172°)", "O1 and O2": "1 H at 0.98 Å and 1 C at 1.42 to 1.45 Å", "O3": "2 H at 0.97 and 0.98 Å (109° apart)", "O4": "2 C at 1.45 Å (122° apart)"}, "lowest_mixture_of_other_formulas": [{"formula": "CH4", "space_group": "I-43m", "share_of_atoms": 0.561, "formation_energy_eV_per_atom": -0.258, "structure_is_from": "the Materials Project"}, {"formula": "H2O", "space_group": "R-3", "share_of_atoms": 0.245, "formation_energy_eV_per_atom": -1.067, "structure_is_from": "the Materials Project"}, {"formula": "C", "share_of_atoms": 0.194}], "energy_above_that_mixture_meV_per_atom": 86}, "measured": ["Measured at an unlisted temperature: a = 7.030 Å, b = 7.612 Å, c = 7.784 Å, α = 94.19°, β = 109.73° and γ = 97.56° (Song et al., Organic Chemistry Frontiers, 2019; COD 1555129). The relaxed volume is 7.8% smaller. In the measured cell, the relaxed fractional coordinates put every atom but H within 0.20 Å of its measured place, and every H within 0.36 Å. A measured place of H is often rough, above all where it was found with X-rays, which hardly see H and put it too near the atom that it is bonded to."], "notes_on_the_results": {"notes": ["DFT reaches this structure both by itself and after a learned potential has taken the relaxation's first steps. No distortion of lower symmetry was looked for, except any that an order of spins or orbitals brings, so the crystal may be unstable against one.", "Its volume ends 8% smaller than in the measured structure from which it began. The calculation leaves out thermal and zero-point expansion.", "The strongest bonds, judged by their lengths, form separate C₁₅H₂₈O₃ and H₂O groups, and the shortest contact between those is H–O at 1.75 Å. Between atoms other than H it is O–O at 2.73 Å.", "No moments survive from a start with parallel spins.", "The band gap is indirect, from the zone-boundary point k = (0.5, −0.5, 0) to Γ. The least direct gap lies at Γ. Here k is in the reciprocal axes of the conventional cell."]}, "run_times": {"relaxation_and_ground_state": ["The learned potential PET-MAD, first guess at the structure, which DFT may not use (49 atoms): 50 s on 4 vCPUs (AMD EPYC).", "r²SCAN+rVV10 single point, 2 runs (49 atoms, 36 k-points, spin-polarised): 18 s each on 16 vCPUs (AMD EPYC).", "r²SCAN+rVV10 relaxation, 4 runs (49 atoms): from 11 s (18 k-points, 3 steps) to 23 s (36 k-points, 11 steps) on 16 vCPUs (AMD EPYC), summing to 73 s.", "r²SCAN+rVV10 single point with band energies, 2 runs (49 atoms, 36 k-points): 17 s (bands at 37 k-points) and 23 s (bands at 117 k-points) on 16 vCPUs (AMD EPYC).", "Together these used 43 vCPU-minutes."]}}